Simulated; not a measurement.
{"formula": "TiZnBi", "space_group": "I4/mmm", "property": "magnetic ground state among collinear orders", "method": {"name": "r²SCAN", "program": "dft", "known_error": "On metals with no moment on V to Ni or in an f shell in our tests, it told rightly whether a magnet has a net moment or is an antiferromagnet in 4 of 7, gave moments to 7 of 18 that have no magnetic order, and made weak magnets' moments several times too large. Its competing phases and elements may have used any of our builds. Put on one zero, their energies agreed within 0.13 meV per atom in nine of ten, but about one magnetic run in fifty ended in another state."}, "notes": ["The moments are spins alone, and a site's is that within a sphere whose radius is about 0.4 of its atom's shortest bond.", "The values leave out spin–orbit coupling."], "caution": "Some of these results are doubtful; see the notes after them.", "structure": {"cell": {"a": 4.224, "c": 13.741}, "sites": [["Ti", "4c", 0, 0.5, 0], ["Zn", "4e", 0, 0, 0.1301], ["Bi", "4e", 0, 0, 0.3448]], "relaxed_in": "r²SCAN", "starting_structure": "a calculated one from the Alexandria database"}, "values": {"magnetic_order": "ferromagnetic", "kind_of_order_is_decided_in_this_method": false, "net_moment_μB_per_formula_unit": 0.29, "magnetisation_T": 0.055, "site_moments_μB": {"Ti": 0.23}, "spin_polarisation_at_fermi_level_percent": -5, "list_of_orders": [{"order": "parallel spins", "energy_meV_per_magnetic_atom": 0}, {"order": "spins opposed in none of the Ti–Ti pairs at 4.22 Å and all at 6.87 Å", "energy_meV_per_magnetic_atom": 4.8}, {"order": "spins opposed in half of the Ti–Ti pairs at 4.22 Å (0.3 μB on only half of the Ti)", "energy_meV_per_magnetic_atom": 5.7}, {"order": "no moments", "energy_meV_per_magnetic_atom": 7.9}]}, "ground_state": {"method": "r²SCAN", "program": "dft", "energy_above_hull_meV_per_atom": 19}, "notes_on_the_results": {"notes": ["By their coarse meshes of k-points, the list's energies can be several meV off.", "The polarisation is averaged over about 0.1 eV, and is negative since it favours the minority spin.", "The magnetic order is undecided, since the lowest states are too close to rank with confidence. The values are for one of them. DFT often gives a metal weak moments that the real one lacks, so this one's may not be real.", "This is the lowest state found from eight collinear starts. The list's distances and energies, per Ti, are from rougher runs with fewer k-points, on the structure relaxed from parallel spins. With the two compared states relaxed and with the full k-points, the best other state, which has no moments, lies 0.2 meV per Ti higher.", "Its states at the Fermi level have no value with spin–orbit coupling, since the ground state and the further runs with it and without it don't all have the same net moment, which may or may not be the coupling's doing."]}}